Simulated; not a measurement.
{"formula": "LaZr2", "space_group": "Cmcm", "property": "relaxed structure and formation energy", "method": {"name": "r²SCAN", "program": "dft", "known_error": "On alloys and other crystals with few anions or none in our tests, it missed measured formation enthalpies by 0.05 eV per atom and volumes by 1.5% on average. Its competing phases and elements may have used any of our builds. Put on one zero, their energies agreed within 0.13 meV per atom in nine of ten, but about one magnetic run in fifty ended in another state."}, "notes": ["The hull is built from a list of measured and predicted phases of these elements, in the same method. Most of those were relaxed by a learned potential and then loosely by DFT, which in a few left the potential's cell as it was.", "In our tests the cohesive energies of 22 transition metals missed by 0.4 eV per atom on average, and a compound carries its elements' errors in proportion.", "The states at the Fermi level are averaged over about 0.1 eV.", "A label such as Zr1 counts that element's sites, in the structure's order.", "Our list of phases has no other structure of this formula, so none was compared."], "values": {"formation_energy_eV_per_atom": 0.113, "energy_above_hull_meV_per_atom": 113, "cohesive_energy_eV_per_atom": 4.99, "band_gap_eV": 0.0, "states_at_fermi_level_per_eV_per_atom": 0.64, "unenhanced_sommerfeld_coefficient_mJ_per_K2_per_mol_of_atoms": 1.5, "density_g_per_cm3": 6.42, "volume_Å3_per_atom": 27.72, "magnetic_order": "none", "dimensions_of_bonding": 3, "is_polar": false, "nearest_neighbours_Å": {"Zr–Zr": 3.11, "La–La": 3.34}, "neighbours": {"La": "4 La (2 at 3.34 and 2 at 3.52 Å) and 8 Zr (4 at 3.42, 2 at 3.50 and 2 at 4.01 Å) [distorted anticuboctahedron]", "Zr1": "6 Zr (2 at 3.11, 2 at 3.18 and 2 at 3.34 Å) and 6 La (4 at 3.42 and 2 at 4.01 Å)", "Zr2": "10 Zr at 3.11 to 3.34 Å and 2 La at 3.50 Å [anticuboctahedron]"}, "lowest_mixture_of_other_formulas": [{"formula": "Zr", "share_of_atoms": 0.667}, {"formula": "La", "share_of_atoms": 0.333}], "energy_above_that_mixture_meV_per_atom": 113}, "structure": {"cell": {"a": 3.337, "b": 18.692, "c": 5.333}, "sites": [["La", "4c", 0, 0.0613, 0.25], ["Zr", "4c", 0, 0.3663, 0.25], ["Zr", "4c", 0, 0.7261, 0.25]], "relaxed_in": "r²SCAN", "before_relaxation": {"source": "a calculated one from the Alexandria database", "space_group": "Cmcm", "cell": {"a": 3.322, "b": 18.477, "c": 5.354}, "sites": [["La", "4c", 0, 0.0613, 0.25], ["Zr", "4c", 0, 0.3684, 0.25], ["Zr", "4c", 0, 0.7266, 0.25]]}}, "notes_on_the_results": {"notes": ["DFT reaches this structure both by itself and after a learned potential has taken the relaxation's first steps. No distortion of lower symmetry was looked for, except any that an order of spins or orbitals brings, so the crystal may be unstable against one.", "The formation energy is relative to double hcp La and ω-Zr (lower in r²SCAN than its usual form).", "No lower state came from starting with parallel or opposed spins."]}, "run_times": {"relaxation_and_ground_state": ["The learned potential PET-MAD, first guess at the structure, which DFT may not use (6 atoms): 14 s on 4 vCPUs (Intel Xeon).", "r²SCAN single point, 8 runs (6 atoms): from 12 s (288 k-points, light settings) to 42 s (288 k-points, spin-polarised, light settings) on 4 vCPUs, summing to 2.8 min.", "r²SCAN single point, 4 runs (12 atoms, 144 k-points, spin-polarised, light settings): 11 to 24 s each on 16 vCPUs (AMD EPYC), summing to 66 s.", "r²SCAN relaxation (6 atoms, 288 k-points, 7 steps): 12 s on 16 vCPUs (AMD EPYC).", "r²SCAN relaxation (6 atoms, 135 k-points, 4 steps): 12 s on 4 vCPUs (AMD EPYC).", "r²SCAN single point with band energies (6 atoms, 336 k-points, bands at 239 k-points): 5 s on 16 vCPUs (AMD EPYC).", "Together these used 35 vCPU-minutes."]}}